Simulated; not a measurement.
{"formula": "Co3B", "space_group": "Pnma", "property": "lattice thermal conductivity", "of": {"temperature_K": 300}, "method": {"name": "harmonic phonons by finite displacements in r²SCAN", "program": "Our DFT code for the forces and phonopy 4.13 for the interpolation, with our own scripts for the force constants and sums", "known_error": "In our tests of r²SCAN, 11 of 136 crystals with a measured structure had an imaginary mode, and in 7 crystals whose lowest mode was at 20i to 73i cm⁻¹, VASP's lay within 9 cm⁻¹ of it."}, "notes": ["The electrons are smeared by 0.15 eV, which weakens any anomaly that comes from the Fermi surface.", "The k-points can move a metal's low modes far: in our tests a denser mesh raised one by half in one metal, and made a large imaginary one real in another.", "The remaining notes are on the crystal's structure and ground state.", "r²SCAN puts the magnetic metals Cr, Fe and Co too low in energy beside many of their compounds, so one that has been made can seem unstable, most of all where that element is among its competing phases.", "r²SCAN can give a metal moments that are too large, or that the real one lacks, and can choose the wrong order."], "caution": "Some of these results are doubtful; see the notes after them.", "structure": {"cell": {"a": 5.11, "b": 6.571, "c": 4.403}, "sites": [["Co", "4c", 0.0229, 0.25, 0.1345], ["Co", "8d", 0.1837, 0.0594, 0.6507], ["B", "4c", 0.3801, 0.25, 0.9392]], "relaxed_in": "r²SCAN", "starting_structure": "a measured one from the Crystallography Open Database"}, "values": {"conductivity_W_per_m_K": null}, "ground_state": {"method": "r²SCAN", "program": "our DFT code", "energy_above_hull_meV_per_atom": 36, "magnetic_order": "ferromagnetic"}, "notes_on_the_results": {"notes": ["No conductivity was calculated, since the Boltzmann equation needs every phonon to be real.", "The imaginary modes weren't calculated again with more k-points, although too few can make one where the bands are steep.", "There are imaginary modes at 3 of the 8 wavevectors that were calculated. The lowest calculated mode is 177i cm⁻¹ at Γ. It has 95% of its kinetic energy on Co. Co moves furthest. So in r²SCAN the crystal would distort at 0 K, but that functional can invent such a mode in a magnetic metal. In our test it gave a stable ferromagnet (hcp Co) a mode of about 250i cm⁻¹ in two codes, where PBEsol has a real one at 266 cm⁻¹."]}, "run_times": {"this_property": ["Our DFT code, r²SCAN single point, 60 runs (spin-polarised): from 25 s (16 atoms, 288 k-points) to 7.2 min (32 atoms, 144 k-points) on 16 vCPUs, summing to 3.4 h.", "phonopy, phonon spectrum and thermal properties from given force constants (16 atoms): 2 s on 4 vCPUs (AMD EPYC).", "phonopy, phonon density of states from given force constants (16 atoms): 2 s on 4 vCPUs (AMD EPYC).", "Together these used 55 vCPU-hours."]}}